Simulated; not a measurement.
{"formula": "Ca2ZnN2", "space_group": "I4/mmm", "property": "point defect", "of": {"defect": "Zn on Ca's site"}, "method": {"name": "HSE06 supercell at one k-point, with the atoms held where r²SCAN left them after a search in PBEsol, and corrected for its size", "program": "VASP 6.6.1, with our DFT code for the band gap and the permittivities, and pydefect 0.10.1 for the correction", "known_error": "This sort of defect wasn't checked systematically, but donors' levels deeper than 0.1 eV were 0.3 eV from measured ones on average, and anion vacancies' 0.5 eV."}, "notes": ["Charges from +2 to −2 were calculated, in a supercell of 60 atoms whose images lie 10.1 Å apart. There, at one mean-value k-point, away from Γ, VASP relaxed 20 defect structures with PBEsol, and then, with r²SCAN, the best at each charge that the defect held. A relaxation stops, often at its first step in the second functional, once it is predicted to gain under 4 meV more in the first or 8 meV in the second, and that gain is counted. One that runs out of steps may have up to 50 meV left. The size correction (after Kumagai and Oba) uses a static permittivity of 14.0 to 14.1 by axis.", "VASP then ran HSE06 on one of the defect's structures and on the perfect cell, with the atoms held. Those are the states that were stable in r²SCAN or might become so, and the hybrid hasn't tested any other charge. The valence-band top is the perfect cell's highest level, moved by r²SCAN's step from its k-point to the true top, and the gap of 1.6 eV is HSE06's by our DFT code.", "An electron that might trap itself beside it wasn't sought. Only the nearest neighbours are listed, so longer bonds may be left out."], "values": {"host_band_gap_eV": 1.65, "stable_charges": [0], "transition_levels": []}, "structure": {"cell": {"a": 3.571, "c": 12.503}, "sites": [["Ca", "4e", 0, 0, 0.3369], ["Zn", "2a", 0, 0, 0], ["N", "4e", 0, 0, 0.1456]], "relaxed_in": "r²SCAN", "starting_structure": "a measured one from the Crystallography Open Database"}, "ground_state": {"method": "r²SCAN", "program": "our DFT code", "energy_above_hull_meV_per_atom": 0, "magnetic_order": "none"}, "notes_on_the_results": {"notes": ["The defect is neutral at every Fermi level, with no level found in the gap. No positive state was found to be stable in the gap. No negative state was found to be stable in the gap.", "Counting from the valence-band top, the study from r²SCAN's energies, in the same gap, has no level in the gap.", "At a charge of 0, it has 3 N at 2.10 Å, where Ca had 5 N at 2.39 to 2.53 Å (of which 2 N are now 3.05 to 3.09 Å away), and lies 0.6 Å off the site.", "The remaining notes are on the crystal's structure and ground state.", "At its size, the gap in r²SCAN is typically 20 to 40% too narrow, by our tests, and can be under half the real one."]}, "run_times": {"this_property": ["Our DFT code, r²SCAN single point (5 atoms, 147 k-points): 5 s on 4 vCPUs (AMD EPYC).", "Our DFT code, HSE06 single point with band energies (5 atoms, 243 k-points, bands at 4 k-points): 34 s on 16 vCPUs (AMD EPYC).", "Our DFT code, r²SCAN single point with band energies (5 atoms, 243 k-points, bands at 4 k-points): 5 s on 4 vCPUs (AMD EPYC).", "Our DFT code, r²SCAN DFPT Γ-point phonons, permittivity and Born charges with their ground state (5 atoms, 288 k-points, further k-points of its own for the field's response): 30 s on 4 vCPUs (Intel Xeon 6975P-C).", "pydefect, finite-size charge corrections, 20 runs: 2 to 3 s each on 4 vCPUs (Intel Xeon), summing to 46 s.", "Its runs, timed or not, include those on the perfect crystal, and the semilocal search for the defect's structures."]}}